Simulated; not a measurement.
{"formula": "C18H16S2", "space_group": "P-1", "property": "electric field gradients and quadrupole couplings", "method": {"name": "r²SCAN+rVV10", "program": "dft", "known_error": "In our tests on 74 crystals, 83 quadrupole couplings of various elements lay typically 10% from the measured ones, and within 25% four times in five, though small ones can be far off."}, "notes": ["The gradients are for atoms at rest. Vzz is the tensor's principal value of largest size. A coupling is the size of eQVzz/h, for the isotope's tabulated quadrupole moment Q (Stone, IAEA, INDC(NDS)-0833, 2021). A site's number counts its element's sites in the structure's order.", "Our tests had no ²H. Where water or a CH₃, NH₃ or NH₄ group turns, a measured coupling is an average, and can be far smaller."], "caution": "Some of these results are doubtful; see the notes after them.", "structure": {"cell": {"a": 3.895, "b": 9.124, "c": 9.782, "alpha": 106, "beta": 89.51, "gamma": 96.9}, "sites": [["C", "2i", 0.0416, 0.1035, 0.1943], ["C", "2i", 0.0558, 0.9858, 0.0647], ["C", "2i", 0.0714, 0.7567, 0.8016], ["C", "2i", 0.0725, 0.6328, 0.6645], ["C", "2i", 0.1793, 0.8424, 0.0589], ["C", "2i", 0.1827, 0.7336, 0.9283], ["C", "2i", 0.2945, 0.9036, 0.3167], ["C", "2i", 0.2974, 0.8066, 0.1856], ["C", "2i", 0.4239, 0.6543, 0.1709], ["H", "2i", 0.1882, 0.4023, 0.3834], ["H", "2i", 0.1692, 0.5316, 0.681], ["H", "2i", 0.2338, 0.6721, 0.586], ["H", "2i", 0.2223, 0.5582, 0.1274], ["H", "2i", 0.2799, 0.6258, 0.9225], ["H", "2i", 0.3791, 0.8728, 0.4093], ["H", "2i", 0.3581, 0.3611, 0.9008], ["H", "2i", 0.5087, 0.6466, 0.2744], ["S", "2i", 0.1602, 0.0832, 0.36]], "relaxed_in": "r²SCAN+rVV10", "starting_structure": "a measured one from the Crystallography Open Database"}, "values": {"sites": {"C1": {"Vzz_1e21_V_per_m2": -2.26, "asymmetry": 0.24}, "C2": {"Vzz_1e21_V_per_m2": 2.25, "asymmetry": 0.27}, "C3": {"Vzz_1e21_V_per_m2": 2.0, "asymmetry": 0.43}, "C4": {"Vzz_1e21_V_per_m2": 0.57, "asymmetry": 0.4}, "C5": {"Vzz_1e21_V_per_m2": 2.07, "asymmetry": 0.5}, "C6": {"Vzz_1e21_V_per_m2": 2.23, "asymmetry": 0.27}, "C7": {"Vzz_1e21_V_per_m2": -2.21, "asymmetry": 0.03}, "C8": {"Vzz_1e21_V_per_m2": 2.03, "asymmetry": 0.58}, "C9": {"Vzz_1e21_V_per_m2": 0.69, "asymmetry": 0.4}, "H1": {"Vzz_1e21_V_per_m2": 2.77, "asymmetry": 0.03, "isotope": "2H", "quadrupole_coupling_size_MHz": 0.191, "highest_NQR_line_MHz": 0.145}, "H2": {"Vzz_1e21_V_per_m2": 2.83, "asymmetry": 0.04, "isotope": "2H", "quadrupole_coupling_size_MHz": 0.196, "highest_NQR_line_MHz": 0.149}, "H3": {"Vzz_1e21_V_per_m2": 2.73, "asymmetry": 0.03, "isotope": "2H", "quadrupole_coupling_size_MHz": 0.188, "highest_NQR_line_MHz": 0.142}, "H4": {"Vzz_1e21_V_per_m2": 2.74, "asymmetry": 0.02, "isotope": "2H", "quadrupole_coupling_size_MHz": 0.19, "highest_NQR_line_MHz": 0.143}, "H5": {"Vzz_1e21_V_per_m2": 2.91, "asymmetry": 0.09, "isotope": "2H", "quadrupole_coupling_size_MHz": 0.201, "highest_NQR_line_MHz": 0.156}, "H6": {"Vzz_1e21_V_per_m2": 2.85, "asymmetry": 0.11, "isotope": "2H", "quadrupole_coupling_size_MHz": 0.197, "highest_NQR_line_MHz": 0.153}, "H7": {"Vzz_1e21_V_per_m2": 2.74, "asymmetry": 0.02, "isotope": "2H", "quadrupole_coupling_size_MHz": 0.19, "highest_NQR_line_MHz": 0.143}, "H8": {"Vzz_1e21_V_per_m2": 2.83, "asymmetry": 0.05, "isotope": "2H", "quadrupole_coupling_size_MHz": 0.196, "highest_NQR_line_MHz": 0.149}, "S": {"Vzz_1e21_V_per_m2": 18.0, "asymmetry": 0.98, "isotope": "33S", "quadrupole_coupling_size_MHz": 30.2, "highest_NQR_line_MHz": 17.4}}}, "ground_state": {"method": "r²SCAN+rVV10", "program": "dft", "energy_above_hull_meV_per_atom": 124, "magnetic_order": "none"}, "notes_on_the_results": {"notes": ["By Löwdin's projections, S's p orbital along the axis of Vzz holds 0.95 electrons, and the two across it 1.55 each on average. These counts move charge from anions to cations, so they compare only between sites with like neighbours, and to about 0.03 electron. In our tests such counts followed large changes of a gradient, but not always those of about 10%.", "Where the asymmetry is near 1, Vzz's sign and axis say little.", "The remaining notes are on the crystal's structure and ground state.", "In our tests on crystals of molecules, so narrow a gap in r²SCAN+rVV10 was typically 25 to 40% narrower than HSE06's, which may itself be too narrow."]}, "run_times": {"this_property": ["r²SCAN+rVV10 single point with electric field gradients (36 atoms, 120 k-points): 10 s on 16 vCPUs (AMD EPYC).", "r²SCAN+rVV10 single point (36 atoms, 120 k-points): 22 s on 16 vCPUs (Intel Xeon).", "Together these used 8.5 vCPU-minutes."]}}